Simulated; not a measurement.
{"formula": "Y2CuZn16", "space_group": "R3m", "property": "relaxed structure and formation energy", "method": {"name": "r²SCAN", "program": "dft", "known_error": "On alloys and other crystals with few anions or none in our tests, it missed measured formation enthalpies by 0.05 eV per atom and volumes by 1.5% on average. Its competing phases and elements may have used any of our builds. Put on one zero, their energies agreed within 0.13 meV per atom in nine of ten, but about one magnetic run in fifty ended in another state."}, "notes": ["A learned potential took the relaxation's first steps, and DFT finished it. No distortion of lower symmetry was looked for, except any that an order of spins or orbitals brings, so the crystal may be unstable against one.", "The hull is built from a list of measured and predicted phases of these elements, in the same method. Most of those were relaxed by a learned potential and then loosely by DFT, which in a few left the potential's cell as it was.", "In our tests the cohesive energies of 22 transition metals missed by 0.4 eV per atom on average, and a compound carries its elements' errors in proportion.", "The states at the Fermi level are averaged over about 0.1 eV.", "A label such as Y1 counts that element's sites, in the structure's order.", "The formation energy is relative to hcp Y (ferromagnetic in r²SCAN, unlike the real metal; the moments lower that metal by about 40 meV per Y atom), fcc Cu and hcp Zn.", "Our list of phases has no other structure of this formula, so none was compared."], "structure": {"cell": {"a": 8.821, "c": 12.95}, "sites": [["Y", "3a", 0, 0, 0], ["Y", "3a", 0, 0, 0.3287], ["Cu", "3a", 0, 0, 0.5649], ["Zn", "3a", 0, 0, 0.762], ["Zn", "9b", 0.1642, 0.8358, 0.15], ["Zn", "9b", 0.1639, 0.8361, 0.4965], ["Zn", "9b", 0.1707, 0.8293, 0.844], ["Zn", "18c", 0.0412, 0.3745, 0.3296]], "relaxed_in": "r²SCAN", "before_relaxation": {"source": "a calculated one from the Alexandria database", "space_group": "R3m", "cell": {"a": 8.949, "c": 13.144}, "sites": [["Y", "3a", 0, 0, 0], ["Y", "3a", 0, 0, 0.3308], ["Cu", "3a", 0, 0, 0.5652], ["Zn", "3a", 0, 0, 0.7632], ["Zn", "9b", 0.1635, 0.8365, 0.1496], ["Zn", "9b", 0.1638, 0.8362, 0.4975], ["Zn", "9b", 0.1719, 0.8281, 0.8462], ["Zn", "18c", 0.0396, 0.3729, 0.3305]]}}, "values": {"formation_energy_eV_per_atom": -0.276, "energy_above_hull_meV_per_atom": 13, "cohesive_energy_eV_per_atom": 2.15, "band_gap_eV": 0.0, "states_at_fermi_level_per_eV_per_atom": 0.26, "unenhanced_sommerfeld_coefficient_mJ_per_K2_per_mol_of_atoms": 0.62, "density_g_per_cm3": 7.35, "volume_Å3_per_atom": 15.31, "magnetic_order": "none", "dimensions_of_bonding": 3, "is_polar": true, "nearest_neighbours_Å": {"Zn–Zn": 2.52, "Cu–Zn": 2.55, "Y–Cu": 3.06, "Y–Zn": 3.08}, "neighbours": {"Y1": "19 Zn at 3.08 to 3.40 Å", "Y2": "1 Cu at 3.06 Å and 18 Zn at 3.14 to 3.41 Å", "Cu": "13 Zn at 2.55 to 2.87 Å and 1 Y at 3.06 Å", "Zn1": "1 Cu at 2.55 Å, 12 Zn (3 at 2.73, 3 at 2.82 and 6 at 2.88 Å) and 1 Y at 3.08 Å", "Zn2": "8 Zn at 2.52 to 2.71 Å, 1 Cu at 2.79 Å and 3 Y (1 at 3.17, 1 at 3.27 and 1 at 3.41 Å) [distorted icosahedron]", "Zn3": "9 Zn at 2.53 to 2.73 Å, 1 Cu at 2.66 Å and 2 Y at 3.32 and 3.40 Å [icosahedron]", "Zn4": "9 Zn at 2.52 to 2.82 Å and 3 Y (1 at 3.16, 1 at 3.30 and 1 at 3.38 Å) [distorted icosahedron]", "Zn5": "9 Zn at 2.53 to 2.88 Å, 1 Cu at 2.87 Å and 2 Y at 3.14 Å [distorted icosahedron]"}, "lowest_mixture_of_other_formulas": [{"formula": "Y2Zn17", "space_group": "R-3m", "share_of_atoms": 0.667, "formation_energy_eV_per_atom": -0.283, "structure_is_from": "the Materials Project"}, {"formula": "Y2Cu3Zn14", "space_group": "R-3m", "share_of_atoms": 0.333, "formation_energy_eV_per_atom": -0.3, "structure_is_from": "our own calculations"}], "energy_above_that_mixture_meV_per_atom": 13}, "notes_on_the_results": {"notes": ["The relaxed crystal is itself among the listed phases, one from Alexandria.", "No lower state came from starting with parallel or opposed spins."]}, "run_times": {"relaxation_and_ground_state": ["The learned potential PET-MAD, first guess at the structure, which DFT may not use (19 atoms): 15 s on 4 vCPUs (AMD EPYC).", "r²SCAN single point, 3 runs (19 atoms): from 22 s (128 k-points, light settings) to 33 s (112 k-points, light settings) on 4 vCPUs (Intel Xeon), summing to 82 s.", "r²SCAN single point, 9 runs: from 12 s (19 atoms, 112 k-points, spin-polarised, light settings) to 46 s (38 atoms, 64 k-points, spin-polarised, light settings) on 16 vCPUs (AMD EPYC), summing to 3.5 min.", "r²SCAN relaxation (19 atoms, 175 k-points, 4 steps): 12 s on 16 vCPUs (AMD EPYC).", "r²SCAN single point with band energies (19 atoms, 175 k-points, bands at 98 k-points): 24 s on 16 vCPUs (AMD EPYC).", "Together these used 73 vCPU-minutes."]}}